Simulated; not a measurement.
{"formula": "C16H6N4O4", "space_group": "P2_1", "property": "refractive index and optical absorption", "method": {"name": "r²SCAN+rVV10 by independent particles, moved to HSE06's gap, without excitons, local fields, phonons or spin–orbit coupling", "program": "dft", "known_error": "In our tests on three crystals of molecules or rare-gas atoms the refractive index was 6 to 9% too high, partly because their relaxed cells are denser than the measured ones."}, "notes": ["Local fields, which are strong in a molecule or a molecular ion, would lower the index most along its bonds, and can halve the birefringence, though they hardly changed a carbonate's.", "The onsets rest on HSE06's gap, which is too narrow in such crystals, and leave out excitons, which lower a real edge and so take back much of that error, or reverse it. In our two tests, that gap lay 0.3 and 0.4 eV above the measured edge of absorption.", "Coordinates of k are in the reciprocal axes of the conventional cell."], "caution": "The crystal's structure or ground state is in some doubt; see the notes after the results.", "structure": {"cell": {"a": 3.67, "b": 8.433, "c": 20.164, "beta": 91.74}, "sites": [["C", "2a", 0.0025, 0, 0.1672], ["C", "2a", 0.017, 0.8674, 0.2103], ["C", "2a", 0.033, 0.9763, 0.5976], ["C", "2a", 0.0578, 0.5973, 0.2957], ["C", "2a", 0.0836, 0.2449, 0.6806], ["C", "2a", 0.0778, 0.4645, 0.3386], ["C", "2a", 0.1001, 0.3769, 0.7237], ["C", "2a", 0.1273, 0.9821, 0.1044], ["C", "2a", 0.1711, 0.1221, 0.5754], ["C", "2a", 0.156, 0.7192, 0.1865], ["C", "2a", 0.1741, 0.5882, 0.2298], ["C", "2a", 0.2024, 0.2541, 0.6145], ["C", "2a", 0.2457, 0.521, 0.6997], ["C", "2a", 0.2638, 0.838, 0.0798], ["C", "2a", 0.2745, 0.7086, 0.1204], ["C", "2a", 0.3243, 0.4433, 0.2076], ["H", "2a", 0.0224, 0.8757, 0.5646], ["H", "2a", 0.1037, 0.6133, 0.8169], ["H", "2a", 0.1842, 0.353, 0.3209], ["H", "2a", 0.3096, 0.3635, 0.5948], ["H", "2a", 0.3543, 0.8314, 0.0295], ["H", "2a", 0.3745, 0.5963, 0.102], ["O", "2a", 0.0422, 0.738, 0.9239], ["O", "2a", 0.1588, 0.0337, 0.4673], ["O", "2a", 0.2942, 0.1071, 0.0086], ["O", "2a", 0.4837, 0.2419, 0.4914], ["N", "2a", 0.1248, 0.1198, 0.0599], ["N", "2a", 0.2803, 0.1331, 0.5062], ["N", "2a", 0.3755, 0.6352, 0.679], ["N", "2a", 0.4556, 0.3257, 0.1911]], "relaxed_in": "r²SCAN+rVV10", "starting_structure": "a measured one from the Crystallography Open Database"}, "values": {"refractive_index_at_long_wavelengths": 2.09, "electronic_permittivity": 4.46, "refractive_index_at_589_nm": 2.72, "refractive_index_at_589_nm_by_polarisation": {"at 22° from a": 1.77, "at 20° from c": 2.93, "along b": 3.47}, "birefringence_at_long_wavelengths": 0.757, "birefringence_at_589_nm": 1.704, "abbe_number": null, "onset_of_direct_absorption_at_1_per_μm_eV": 2.09, "onset_above_band_gap_eV": 0.15, "onset_of_direct_absorption_at_10_per_μm_eV": 2.27, "direct_absorption_at_589_nm_per_μm": 4.7, "efficiency_of_an_ideal_solar_cell_0.5_μm_thick_by_direct_absorption_percent": 14.3}, "ground_state": {"method": "r²SCAN+rVV10", "program": "dft", "energy_above_hull_meV_per_atom": 483, "magnetic_order": "none"}, "notes_on_the_results": {"notes": ["Every transition is moved up by 0.55 eV, which makes the least direct gap 2.09 eV, as in HSE06. The band gap in HSE06 is 1.94 eV, and without phonons nothing is absorbed between the two.", "The transition across r²SCAN+rVV10's least direct gap, at the zone-boundary point k = (0.5, 0.5, −0.5), is weak: its Kane energy 2|p|²/m is 0.39 eV, as a mean over polarisations. Several states lie at each end, and the Kane energy is summed over those at one end. The first transition at that point whose mean Kane energy is 1 eV or more lies 1.00 eV higher.", "Some polarisation reaches 1 per μm at 2.09 eV, and at 2.29 eV all of them do, a spread of 0.20 eV. The first polarisation lies along b and the last at 43° from a, 90° apart.", "Up to 9 eV, the mean ε₂, smoothed by 0.1 eV, has 9 peaks, of which the lowest in energy and the most prominent are 3.1 at 2.3 eV, 5.9 at 3.5 eV, 4.0 at 4.8 eV and 3.3 at 6.8 eV.", "Light of 589 nm lies above the direct gap, so the index there is the real part of a complex one, which we haven't tested and which can change fast with the wavelength. The mean index doesn't rise from 656 nm to 486, where it is 2.36 and 1.73, so it has no Abbe number.", "The mean indices, the absorption, its onsets and the efficiency are from n and k averaged over the three principal polarisations, whose permittivities are the eigenvalues of the complex tensor. The electronic permittivity is the mean of those eigenvalues in the static limit, and so needn't be the mean index squared. At 589 nm the three polarisations have indices of 1.77, 2.93 and 3.47, and coefficients 4πk/λ of 0.28, 1.3 and 13 per μm. The onsets that are given for single polarisations are for linear ones, which needn't be these. Where the polarisations differ much, a real film or powder can be far from their mean, depending on its grains' size and orientation.", "Sunlight (AM1.5G) offers 15.9 mA/cm² above the band gap of 1.94 eV, of which a film 500 nm thick on a mirror, with no reflection at its front, absorbs 9.5 by direct transitions. With only the radiative loss of a perfect absorber with that gap, a film's efficiency would be 14.3%.", "The remaining notes are on the crystal's structure and ground state.", "In our tests on crystals of molecules, so narrow a gap in r²SCAN+rVV10 was typically 25 to 40% narrower than HSE06's, which may itself be too narrow."]}, "run_times": {"this_property": ["HSE06 single point with band energies (60 atoms, 24 k-points, bands at 4 k-points): 69 s on 32 vCPUs (Intel Xeon).", "r²SCAN+rVV10 single point with independent-particle optics (60 atoms, 36 k-points, 18-point k-mesh for the optics, 263 bands, k·p interpolation between the k-points): 1.9 min on 16 vCPUs (Intel Xeon).", "r²SCAN+rVV10 single point with independent-particle optics (60 atoms, 36 k-points, 1 k-point for the optics, 79 empty bands): 81 s on 16 vCPUs (Intel Xeon).", "Together these used 89 vCPU-minutes."]}}